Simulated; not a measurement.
{"material": "amorphous SiO₂/largely crystalline HfO₂ with an oxide layer of 50% Li and 50% U", "family": "dipole layers between amorphous silica and largely crystalline hafnia", "design": {"dopant": "Li", "codopant": "U", "share": 50}, "added_cations_1e14_per_cm2": {"Li": 3.63, "U": 3.63}, "method": "Learned potentials made this structure. NEP89 quenched the two films, and PET-MAD relaxed them, and then, with every mass set to 25 u, melted the middle of the stack at 5000 K, held it at 3200 K for 4.5 ps, cooled it to 1400 K in 9 ps and then to 100 K, and relaxed it. r²SCAN at 500 eV (PAW, Γ point, dipole correction) then relaxed it for up to 12 steps, towards 0.12 eV/Å. Atoms tagged 0 stayed where the potentials put them, and those tagged 2 moved as one body. The undoped stacks' and crystalline oxides' values were calculated beforehand in the DFT code, with the same PAW files. A threshold shift is the vacuum step of a blank, which is the same stack with a layer of HfO₂, less this stack's.", "check_against_measurements": "This method missed its check: for six elements, differences between mean shifts were 0.32 V off, where 0.25 was allowed and predicting no change gives 0.44. That supports a large change's direction, and not its size. The other quantities are unchecked. No measured shift was compared for Li. No measured shift was compared for U.", "limits": "There is no silicon channel, gate metal or fixed charge, and the layer was put at the interface by hand. The potentials have no explicit long-range electrostatics. PET-MAD's energies favour large dipoles more than r²SCAN's do, so it probably exaggerates differences between layers. The slab's free faces can set its gap. The melt's height is fixed by an assumed volume for each oxide, which the added thickness mostly repeats.", "note": "This is one small glass. Its step scatters from glass to glass by 0.6 to 1.2 V, depending on the layer, so only the mean of many is a prediction. A state's shares are as the DFT code divides it among the atoms, and another division would give other shares.", "zero_of_the_shifts": "The blank only adds HfO₂ to HfO₂, which should shift nothing, yet its vacuum step lies 0.26 ± 0.05 V from that of the stack with no layer, for an unknown cause. So the zero of these shifts is unsure by about that much, and those from the blank were mostly more negative than the measured ones.", "threshold_shift_of_all_cells_V": {"mean": -0.603, "standard_error": 0.077, "cells": 122, "mean_from_the_stack_with_no_layer": -0.338}, "r2SCAN": {"vacuum_step_hafnia_less_silica_eV": -0.345, "slab_gap_eV": 0.768, "highest_filled_state_shares": {"Si": 0.0, "O": 0.94, "Hf": 0.05, "Li": 0.0, "U": 0.0}, "lowest_empty_state_shares": {"Si": 0.0, "O": 0.1, "Hf": 0.0, "Li": 0.0, "U": 0.9}, "threshold_shift_V": -0.816, "largest_force_left_eV_per_angstrom": 0.08, "dopants": {"Li": {"effective_coordination_number": 3.03, "oxygen_bond_angstrom": 1.902, "share_of_its_oxygens_on_Si": 0.54, "share_of_its_oxygens_on_Hf": 0.69}, "U": {"effective_coordination_number": 4.9, "oxygen_bond_angstrom": 2.049, "share_of_its_oxygens_on_Si": 0.3, "share_of_its_oxygens_on_Hf": 0.65}}, "Si_O_Si_bridges": 41, "oxygens_on_one_Si": 14, "O_O_bonds": 0}, "structure_from_the_learned_potentials": {"cell_angstrom": [10.5, 10.5, 29.0], "elements": "Si Si O O Si O Si O Si Si O O O O O O Si O O Si O O Si O O O O O Si O O O O Si O O Si Si O O Si O Si Si O O Si Si O O O O O O Si O O O O O O O Si O O Si O Si Si O O Si O O O O O O Hf O Hf O O O Hf O O O O O O O Hf O O Hf O O O Hf O Hf Hf Hf Hf O Hf O Hf Hf O Hf O O O O O Hf O O Hf Hf O O Hf Hf O O O O O O O O O Hf Hf O O O Hf O Hf Hf O Li U O O O O O U Li Li Li O O O O O O U O U O", "tags": "0101000011100001110111100100111111100110000111000101011000111001111011102221111221112111112212221111212212212112212121122121211112111222112111121111111111111111111111", "positions_angstrom": [[4.026, 0.804, 6.081], [10.202, 3.12, 13.825], [7.85, 9.579, 5.235], [7.864, 3.881, 8.905], [6.425, 9.243, 5.992], [7.815, 1.216, 8.449], [9.622, 6.257, 5.91], [5.628, 2.714, 8.728], [4.318, 8.708, 15.42], [2.685, 1.839, 11.013], [1.613, 5.477, 11.587], [0.784, 2.546, 5.39], [5.471, 4.987, 5.441], [0.204, 5.222, 5.21], [9.85, 6.064, 7.529], [8.011, 6.369, 9.882], [7.126, 2.444, 9.288], [1.925, 9.782, 9.413], [6.724, 6.075, 7.502], [7.172, 5.391, 8.925], [0.041, 4.416, 9.792], [3.38, 4.404, 9.962], [0.637, 4.178, 11.299], [9.876, 7.841, 5.563], [8.093, 5.905, 5.401], [4.256, 2.011, 11.304], [2.8, 4.302, 5.329], [1.184, 4.244, 7.403], [7.474, 7.19, 11.225], [5.59, 4.002, 12.071], [1.648, 6.242, 9.033], [2.378, 1.842, 9.397], [5.887, 1.737, 13.464], [4.692, 4.071, 9.027], [5.717, 5.175, 9.609], [3.598, 0.368, 7.614], [8.024, 10.09, 8.358], [2.639, 5.84, 10.284], [6.291, 8.165, 10.99], [4.524, 2.376, 5.925], [1.084, 0.961, 5.693], [5.212, 10.276, 5.608], [9.383, 9.387, 5.805], [8.887, 9.549, 11.251], [10.046, 4.066, 12.495], [4.423, 6.071, 13.278], [1.238, 4.073, 5.791], [2.177, 0.593, 8.403], [4.113, 4.438, 7.582], [7.651, 9.764, 15.099], [6.049, 7.687, 5.594], [3.462, 6.985, 10.978], [2.629, 0.649, 5.212], [8.186, 9.567, 9.824], [5.695, 2.395, 11.999], [6.734, 9.429, 7.595], [9.28, 9.691, 7.41], [1.032, 0.646, 7.281], [6.909, 2.11, 10.883], [1.611, 2.918, 11.559], [1.585, 8.412, 11.976], [10.432, 10.447, 5.112], [4.257, 4.004, 6.024], [5.146, 9.935, 14.768], [7.14, 6.091, 12.387], [1.465, 9.704, 11.013], [10.39, 10.07, 11.032], [0.467, 5.274, 8.423], [5.826, 5.322, 12.941], [8.867, 7.988, 11.761], [2.31, 0.415, 11.678], [6.55, 6.152, 5.908], [5.495, 9.796, 23.076], [7.961, 8.376, 21.734], [2.945, 9.919, 23.19], [2.98, 8.459, 14.452], [6.1, 5.401, 17.253], [0.168, 1.193, 21.165], [0.365, 8.374, 18.929], [10.468, 9.947, 23.233], [9.797, 1.373, 22.88], [2.777, 5.605, 15.142], [0.185, 8.276, 21.154], [5.34, 5.112, 21.127], [9.564, 4.71, 22.747], [10.336, 3.191, 17.587], [3.574, 4.695, 17.462], [1.318, 6.53, 19.507], [5.27, 3.276, 19.23], [0.181, 4.692, 21.023], [3.056, 6.577, 23.117], [7.985, 4.524, 21.563], [1.72, 9.884, 15.783], [0.56, 3.036, 23.026], [8.43, 6.402, 23.208], [6.716, 9.981, 21.507], [6.553, 8.263, 17.716], [10.312, 1.54, 13.435], [5.338, 8.416, 20.918], [5.128, 5.268, 19.083], [5.524, 1.32, 21.271], [4.955, 8.719, 18.874], [4.2, 8.259, 22.628], [1.89, 3.032, 21.501], [7.875, 9.82, 17.41], [2.712, 8.286, 21.214], [1.601, 9.982, 21.583], [6.723, 2.829, 16.409], [4.252, 1.073, 22.881], [0.001, 5.0, 18.955], [8.819, 5.56, 16.113], [9.622, 8.052, 22.785], [0.37, 6.462, 23.089], [6.718, 10.092, 19.481], [2.79, 4.824, 21.273], [6.822, 6.401, 19.606], [5.777, 1.763, 23.888], [5.756, 1.441, 18.889], [0.649, 6.818, 14.09], [8.647, 2.982, 23.589], [6.926, 6.351, 21.69], [7.762, 6.547, 17.707], [8.035, 0.892, 22.159], [0.866, 5.44, 17.05], [4.319, 4.96, 22.782], [10.373, 6.896, 15.93], [8.51, 4.582, 18.558], [8.807, 8.062, 16.61], [1.802, 2.901, 19.414], [3.476, 3.037, 22.951], [1.546, 9.956, 19.529], [8.234, 10.442, 12.407], [8.992, 0.924, 16.372], [5.548, 6.789, 23.064], [2.73, 1.168, 21.359], [1.683, 6.486, 21.519], [2.458, 1.134, 18.711], [4.105, 6.978, 18.895], [6.008, 4.315, 23.568], [3.87, 1.839, 17.334], [2.516, 6.947, 13.151], [3.635, 9.263, 16.797], [4.858, 5.442, 15.634], [6.837, 2.83, 22.649], [4.077, 3.392, 15.229], [9.346, 0.864, 19.661], [4.816, 1.364, 15.461], [2.96, 0.864, 14.93], [8.858, 3.15, 14.697], [1.353, 0.742, 17.128], [6.322, 4.886, 14.428], [7.858, 1.788, 18.694], [8.858, 0.434, 14.342], [4.678, 8.204, 10.427], [8.12, 4.912, 14.509], [10.442, 8.2, 13.06], [9.341, 9.668, 18.774], [5.151, 7.374, 15.582], [9.518, 6.79, 18.764], [4.167, 0.099, 19.208], [6.09, 0.465, 17.058], [0.994, 8.295, 16.985], [8.472, 3.052, 17.08], [1.002, 3.508, 14.729], [2.237, 3.973, 16.282], [0.072, 9.592, 14.629]]}, "structure_after_r2SCAN": {"cell_angstrom": [10.5, 10.5, 29.0], "elements": "Si Si O O Si O Si O Si Si O O O O O O Si O O Si O O Si O O O O O Si O O O O Si O O Si Si O O Si O Si Si O O Si Si O O O O O O Si O O O O O O O Si O O Si O Si Si O O Si O O O O O O Hf O Hf O O O Hf O O O O O O O Hf O O Hf O O O Hf O Hf Hf Hf Hf O Hf O Hf Hf O Hf O O O O O Hf O O Hf Hf O O Hf Hf O O O O O O O O O Hf Hf O O O Hf O Hf Hf O Li U O O O O O U Li Li Li O O O O O O U O U O", "tags": "0101000011100001110111100100111111100110000111000101011000111001111011102221111221112111112212221111212212212112212121122121211112111222112111121111111111111111111111", "positions_angstrom": [[4.026, 0.804, 6.081], [10.136, 3.221, 13.694], [7.85, 9.579, 5.235], [7.88, 3.879, 8.854], [6.425, 9.243, 5.992], [7.815, 1.216, 8.449], [9.622, 6.257, 5.91], [5.628, 2.714, 8.728], [4.23, 8.861, 15.227], [2.692, 1.856, 11.013], [1.638, 5.504, 11.544], [0.784, 2.546, 5.39], [5.471, 4.987, 5.441], [0.204, 5.222, 5.21], [9.85, 6.064, 7.529], [8.075, 6.363, 9.83], [7.138, 2.457, 9.253], [1.912, 9.79, 9.389], [6.724, 6.075, 7.502], [7.201, 5.389, 8.9], [0.041, 4.417, 9.764], [3.407, 4.426, 9.96], [0.656, 4.213, 11.255], [9.876, 7.841, 5.563], [8.093, 5.905, 5.401], [4.265, 2.003, 11.346], [2.8, 4.302, 5.329], [1.184, 4.244, 7.403], [7.575, 7.15, 11.196], [5.59, 4.029, 11.987], [1.652, 6.248, 9.005], [2.402, 1.847, 9.394], [6.058, 1.814, 13.409], [4.711, 4.084, 9.018], [5.752, 5.177, 9.594], [3.598, 0.368, 7.614], [8.024, 10.09, 8.358], [2.66, 5.868, 10.241], [6.346, 8.08, 11.054], [4.524, 2.376, 5.925], [1.084, 0.961, 5.693], [5.212, 10.276, 5.608], [9.383, 9.387, 5.805], [8.896, 9.536, 11.198], [10.008, 4.19, 12.388], [4.512, 6.159, 13.159], [1.238, 4.073, 5.791], [2.177, 0.593, 8.403], [4.113, 4.438, 7.582], [7.479, 9.944, 14.956], [6.049, 7.687, 5.594], [3.465, 7.035, 10.911], [2.629, 0.649, 5.212], [8.16, 9.507, 9.797], [5.738, 2.426, 11.946], [6.734, 9.429, 7.595], [9.28, 9.691, 7.41], [1.032, 0.646, 7.281], [6.944, 2.131, 10.847], [1.616, 2.95, 11.539], [1.533, 8.431, 11.897], [10.432, 10.447, 5.112], [4.257, 4.004, 6.024], [5.014, 10.086, 14.503], [7.298, 6.003, 12.334], [1.437, 9.736, 10.972], [10.365, 10.135, 10.976], [0.467, 5.274, 8.423], [5.884, 5.349, 12.833], [8.946, 7.98, 11.71], [2.282, 0.435, 11.661], [6.55, 6.152, 5.908], [5.386, 10.06, 22.826], [7.851, 8.641, 21.483], [2.836, 10.184, 22.939], [2.879, 8.589, 14.313], [6.105, 5.592, 17.042], [0.065, 1.465, 20.906], [0.316, 8.564, 18.711], [10.359, 10.211, 22.982], [9.687, 1.637, 22.629], [2.749, 5.705, 14.845], [0.077, 8.504, 20.89], [5.237, 5.39, 20.866], [9.454, 4.974, 22.496], [10.197, 3.369, 17.275], [3.611, 4.932, 17.142], [1.257, 6.732, 19.259], [5.052, 3.537, 19.004], [0.086, 4.942, 20.781], [2.947, 6.841, 22.867], [7.875, 4.789, 21.312], [1.579, 10.048, 15.545], [0.451, 3.3, 22.776], [8.32, 6.666, 22.957], [6.607, 10.245, 21.256], [6.45, 8.496, 17.497], [10.143, 1.667, 13.228], [5.211, 8.705, 20.652], [5.056, 5.54, 18.832], [5.415, 1.585, 21.02], [4.83, 9.009, 18.599], [4.09, 8.523, 22.377], [1.78, 3.296, 21.25], [7.783, 10.036, 17.25], [2.603, 8.55, 20.963], [1.492, 10.247, 21.333], [6.532, 3.013, 16.305], [4.142, 1.337, 22.63], [0.032, 5.093, 18.706], [8.731, 5.737, 15.908], [9.512, 8.316, 22.534], [0.26, 6.726, 22.838], [6.593, 10.344, 19.216], [2.681, 5.088, 21.022], [6.801, 6.645, 19.361], [5.668, 2.027, 23.638], [5.655, 1.738, 18.709], [0.605, 6.947, 14.032], [8.538, 3.246, 23.338], [6.816, 6.615, 21.439], [7.69, 6.801, 17.489], [7.926, 1.156, 21.908], [0.933, 5.516, 16.792], [4.21, 5.224, 22.531], [10.284, 7.049, 15.851], [8.502, 4.763, 18.416], [8.706, 8.304, 16.387], [1.608, 3.234, 19.115], [3.366, 3.301, 22.7], [1.439, 10.203, 19.278], [8.15, 10.41, 12.311], [8.824, 1.124, 16.171], [5.439, 7.053, 22.814], [2.62, 1.432, 21.108], [1.574, 6.751, 21.269], [2.292, 1.394, 18.485], [4.044, 7.233, 18.618], [5.898, 4.58, 23.318], [3.606, 2.168, 17.032], [2.482, 6.99, 13.068], [3.612, 9.491, 16.601], [4.856, 5.6, 15.411], [6.728, 3.094, 22.398], [4.006, 3.526, 14.916], [9.267, 1.085, 19.424], [4.721, 1.474, 15.286], [2.881, 1.031, 14.718], [8.787, 3.319, 14.555], [1.248, 0.924, 16.882], [6.363, 4.938, 14.333], [7.739, 2.009, 18.486], [8.643, 0.634, 14.175], [4.757, 8.199, 10.431], [8.17, 5.189, 14.174], [10.441, 8.336, 13.022], [9.243, 9.827, 18.586], [5.075, 7.541, 15.402], [9.621, 6.92, 18.227], [4.037, 0.426, 18.925], [5.89, 0.671, 16.847], [0.966, 8.504, 16.776], [8.313, 3.336, 16.88], [0.982, 3.57, 14.529], [2.261, 4.075, 16.034], [-0.091, 9.823, 14.448]]}, "run_times": ["melt and quench of 2 cells with the learned potential PET-MAD, 64 runs (166 atoms): 2,204 to 5,526 s each on 4 vCPUs (AMD EPYC, Intel Xeon).", "r²SCAN relaxation, 127 runs (166 atoms): 460 to 5,782 s each on 16 vCPUs (AMD EPYC, Intel Xeon).", "HSE06 single point, 4 runs (166 atoms): 668 to 1,312 s each on 16 vCPUs (AMD EPYC, Intel Xeon)."]}